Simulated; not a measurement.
{"material": "amorphous Sr₀.₈Al₀.₂O₀.₆₇N₀.₂₉ on GaAs", "family": "amorphous insulators on silicon, germanium and other cubic channels", "design": {"channel": "GaAs", "host": "Sr", "guest": "Al", "share": 0.2, "nitrogen": 0.3}, "what": "one cell of amorphous Sr₀.₈Al₀.₂O₀.₆₇N₀.₂₉", "formula": "Al11Sr44N15O38", "method": "Quenched from the melt with the learned potential PET-MAD, which also gave the vibrations, and relaxed with its cell in r²SCAN (our DFT code). The gap with vibrations is from one snapshot, so its difference from the gap at rest is noisy. A gap is at Γ. It passes over one filled level for every 20 anions, and up to as many empty ones that are spread over fewer than ten atoms. The optical permittivity is from r²SCAN in VASP.", "check_against_measurements": {"summary": "This method failed its check, against internal photoemission from one group on 12 channels and photoemission from seven groups on silicon. Between channels, a change in the insulator's conduction edge over the channel's valence edge was 0.68 eV off (root mean square), where 0.5 was allowed and predicting no change gives 0.70. A change of insulator was 0.69 eV off for electrons, against 0.64, and 0.87 for holes, against 0.92. Without silica, both were about twice as far off as predicting no change. Against internal photoemission, the conduction edges of insulators other than silica lay 0.5 eV too low on silicon, on average, and 0.5 eV too high on germanium. Barriers for holes were 0.7 eV too high on average, and Al₂O₃'s and HfO₂'s on silicon 0.9 to 2.3 eV too high. Nine of the alloy channels weren't compared, SiGe among them. The channel's gap, which the barrier for electrons subtracts, is unchecked, as are the density, the permittivity and the bonds.", "properties": {}}, "caveats": ["By our own rule, a cell is partly crystallised if its cations' strongest Bragg peak is over half a perfect crystal's. Glassy ones have 0.15 to 0.4 of it, and some lie between.", "The hybrid's gaps of these glasses can miss those of real films by about 2 eV either way. Silica's is 9.9 eV against a measured 8.9 (Afanas'ev and Stesmans, 2000)."], "quench_ps": 13.8, "partly_crystallised": false, "gap_ev": {"r2scan": 1.285, "hse06": 1.922, "dielectric_dependent_pbe0": 2.673, "dielectric_dependent_pbe0_with_vibrations": 2.629}, "cations": {"Al": {"anions_around": 3.909, "median_bond_angstrom": 1.823}, "Sr": {"anions_around": 5.114, "median_bond_angstrom": 2.567}}, "largest_force_left_ev_angstrom": 0.027, "structure_from_learned_potential": {"lattice_angstrom": [[12.751, 0.0, 0.0], [0.0, 12.751, 0.0], [0.0, 0.0, 12.751]], "sites_fractional": [["O", 0.7922, 0.6916, 0.5823], ["O", 0.9151, 0.1259, 0.5518], ["O", 0.404, 0.2835, 0.8911], ["Sr", 0.4977, 0.3793, 0.3789], ["N", 0.0352, 0.922, 0.5232], ["O", 0.6303, 0.0908, 0.1756], ["Sr", 0.4188, 0.6298, 0.4638], ["Sr", 0.0035, 0.7913, 0.9737], ["Sr", 0.856, 0.3243, 0.1609], ["O", 0.8147, 0.9412, 0.6202], ["Sr", 0.8012, 0.2347, 0.8697], ["Sr", 0.6446, 0.0276, 0.9967], ["N", 0.5314, 0.7812, 0.6234], ["Sr", 0.9219, 0.6404, 0.2122], ["Sr", 0.3116, 0.4383, 0.9303], ["Sr", 0.1045, 0.2547, 0.9731], ["Al", 0.1219, 0.6581, 0.3083], ["Sr", 0.4993, 0.1672, 0.7478], ["N", 0.095, 0.9174, 0.8232], ["O", 0.6601, 0.2794, 0.7489], ["Al", 0.4946, 0.5316, 0.1421], ["Al", 0.9063, 0.9879, 0.5259], ["Sr", 0.301, 0.5328, 0.2466], ["Sr", 0.8901, 0.9816, 0.8328], ["N", 0.0342, 0.2202, 0.1659], ["N", 0.2354, 0.1039, 0.9494], ["Sr", 0.6372, 0.381, 0.5947], ["O", 0.8364, 0.731, 0.0747], ["O", 0.7231, 0.0667, 0.8229], ["N", 0.8119, 0.3965, 0.4987], ["Al", 0.7704, 0.816, 0.9833], ["O", 0.685, 0.3765, 0.2912], ["O", 0.9173, 0.491, 0.1027], ["O", 0.1057, 0.3011, 0.4561], ["Sr", 0.6567, 0.9056, 0.7244], ["N", 0.4513, 0.4004, 0.1794], ["Al", 0.3424, 0.3106, 0.1605], ["N", 0.5711, 0.0554, 0.594], ["Sr", 0.9178, 0.7791, 0.6777], ["Al", 0.5301, 0.1614, 0.506], ["N", 0.7246, 0.3278, 0.0058], ["O", 0.1164, 0.6526, 0.914], ["O", 0.6472, 0.2338, 0.4591], ["Sr", 0.2742, 0.7101, 0.0171], ["Sr", 0.7236, 0.8179, 0.4674], ["Al", 0.3678, 0.1671, 0.9609], ["Al", 0.1163, 0.0165, 0.9287], ["O", 0.6182, 0.5809, 0.1108], ["Sr", 0.5154, 0.7745, 0.1797], ["O", 0.1077, 0.9419, 0.0531], ["Sr", 0.8955, 0.5791, 0.4819], ["N", 0.1511, 0.662, 0.1677], ["Sr", 0.6015, 0.2775, 0.1445], ["Sr", 0.1853, 0.8565, 0.205], ["O", 0.2367, 0.6585, 0.3873], ["O", 0.0816, 0.9908, 0.2901], ["Sr", 0.1609, 0.9952, 0.6595], ["Sr", 0.191, 0.7499, 0.767], ["O", 0.236, 0.3861, 0.1016], ["Sr", 0.7628, 0.8538, 0.2164], ["Sr", 0.1988, 0.11, 0.1666], ["Sr", 0.1553, 0.77, 0.5162], ["Sr", 0.9593, 0.3038, 0.5692], ["Al", 0.754, 0.3143, 0.3961], ["Sr", 0.9939, 0.1465, 0.3654], ["O", 0.5873, 0.8839, 0.3194], ["O", 0.0497, 0.7759, 0.3382], ["O", 0.1337, 0.415, 0.8816], ["O", 0.4545, 0.1145, 0.3987], ["Sr", 0.6406, 0.6259, 0.6588], ["O", 0.4729, 0.6073, 0.268], ["Al", 0.0064, 0.9052, 0.3776], ["Sr", 0.5799, 0.3798, 0.8864], ["O", 0.3846, 0.1903, 0.1], ["O", 0.999, 0.1023, 0.934], ["Sr", 0.4633, 0.0406, 0.2252], ["O", 0.3265, 0.4478, 0.4236], ["O", 0.8286, 0.2203, 0.3272], ["O", 0.4685, 0.0758, 0.9209], ["Sr", 0.9546, 0.0439, 0.1169], ["Sr", 0.1123, 0.3594, 0.2675], ["O", 0.2759, 0.2558, 0.2704], ["N", 0.8662, 0.9555, 0.3791], ["Sr", 0.1616, 0.496, 0.4985], ["N", 0.0698, 0.6218, 0.627], ["Sr", 0.5396, 0.6823, 0.9256], ["O", 0.4611, 0.2666, 0.5648], ["O", 0.6253, 0.5486, 0.8349], ["O", 0.6341, 0.8283, 0.0249], ["O", 0.0484, 0.546, 0.3474], ["O", 0.7872, 0.6946, 0.3307], ["Sr", 0.6617, 0.5609, 0.3186], ["Sr", 0.7398, 0.1333, 0.6357], ["Sr", 0.0309, 0.5347, 0.7909], ["Sr", 0.0898, 0.5137, 0.0458], ["O", 0.4067, 0.5864, 0.0458], ["Al", 0.409, 0.798, 0.6975], ["N", 0.2997, 0.8545, 0.6203], ["Sr", 0.7048, 0.077, 0.3476], ["O", 0.8214, 0.941, 0.0326], ["O", 0.3626, 0.8767, 0.1269], ["Sr", 0.7635, 0.5422, 0.0003], ["Sr", 0.4608, 0.9283, 0.5007], ["Sr", 0.3518, 0.9358, 0.9386], ["O", 0.5682, 0.5265, 0.4913], ["Sr", 0.295, 0.2545, 0.4542], ["N", 0.3789, 0.7656, 0.8366], ["N", 0.8166, 0.7969, 0.8492]]}, "structure_after_r2scan": {"lattice_angstrom": [[12.567, 0.004, -0.401], [0.004, 12.968, -0.182], [-0.401, -0.182, 12.335]], "sites_fractional": [["O", 0.8096, 0.6876, 0.5531], ["O", 0.9376, 0.1213, 0.5774], ["O", 0.3909, 0.2732, 0.8793], ["Sr", 0.5052, 0.3773, 0.3947], ["N", 0.0355, 0.9152, 0.5326], ["O", 0.6504, 0.0717, 0.1724], ["Sr", 0.4245, 0.6285, 0.5134], ["Sr", 0.025, 0.7852, 0.9933], ["Sr", 0.8489, 0.3218, 0.1832], ["O", 0.8125, 0.9447, 0.6104], ["Sr", 0.7963, 0.2305, 0.8882], ["Sr", 0.6384, 0.0098, 0.986], ["N", 0.5249, 0.7778, 0.6323], ["Sr", 0.905, 0.6499, 0.2158], ["Sr", 0.2721, 0.4142, 0.8808], ["Sr", 0.0857, 0.2518, 0.9729], ["Al", 0.1256, 0.6668, 0.303], ["Sr", 0.5053, 0.1635, 0.7545], ["N", 0.0893, 0.9062, 0.8344], ["O", 0.6569, 0.2767, 0.7619], ["Al", 0.4766, 0.521, 0.0958], ["Al", 0.9123, 0.9909, 0.5296], ["Sr", 0.3098, 0.5323, 0.2662], ["Sr", 0.8846, 0.9686, 0.8334], ["N", 0.0311, 0.2182, 0.1752], ["N", 0.2241, 0.1071, 0.9455], ["Sr", 0.6473, 0.4046, 0.6324], ["O", 0.8553, 0.6982, 0.0352], ["O", 0.7193, 0.0661, 0.8273], ["N", 0.8293, 0.3813, 0.5492], ["Al", 0.7771, 0.7944, 0.9643], ["O", 0.7008, 0.3851, 0.3154], ["O", 0.9195, 0.4823, 0.1302], ["O", 0.1085, 0.3151, 0.4717], ["Sr", 0.6537, 0.9183, 0.7093], ["N", 0.4553, 0.4111, 0.1828], ["Al", 0.3394, 0.3259, 0.151], ["N", 0.5725, 0.0611, 0.5894], ["Sr", 0.9288, 0.7873, 0.6628], ["Al", 0.5282, 0.17, 0.5085], ["N", 0.7141, 0.3226, 0.0239], ["O", 0.1229, 0.6311, 0.9074], ["O", 0.6477, 0.241, 0.4713], ["Sr", 0.2987, 0.6768, 0.0182], ["Sr", 0.7252, 0.816, 0.4467], ["Al", 0.3594, 0.1657, 0.9588], ["Al", 0.1092, 0.015, 0.9372], ["O", 0.6081, 0.5588, 0.0763], ["Sr", 0.5326, 0.7814, 0.1787], ["O", 0.1149, 0.9519, 0.068], ["Sr", 0.9044, 0.5516, 0.488], ["N", 0.1507, 0.6689, 0.1593], ["Sr", 0.5976, 0.268, 0.1564], ["Sr", 0.2042, 0.8613, 0.2151], ["O", 0.2464, 0.669, 0.39], ["O", 0.0979, 0.9971, 0.3068], ["Sr", 0.1562, 0.001, 0.6774], ["Sr", 0.1878, 0.7439, 0.7726], ["O", 0.2281, 0.3879, 0.0733], ["Sr", 0.7598, 0.8836, 0.1992], ["Sr", 0.2039, 0.123, 0.1797], ["Sr", 0.1607, 0.7741, 0.5209], ["Sr", 0.9939, 0.2969, 0.6235], ["Al", 0.7628, 0.3158, 0.427], ["Sr", 0.0014, 0.1555, 0.3835], ["O", 0.5796, 0.9053, 0.331], ["O", 0.052, 0.784, 0.3314], ["O", 0.0706, 0.3767, 0.8204], ["O", 0.4475, 0.1346, 0.3895], ["Sr", 0.6819, 0.6586, 0.6787], ["O", 0.4282, 0.6309, 0.1707], ["Al", 0.0146, 0.9119, 0.3797], ["Sr", 0.5619, 0.3855, 0.8988], ["O", 0.3827, 0.2016, 0.102], ["O", 0.9883, 0.0952, 0.9379], ["Sr", 0.4713, 0.0387, 0.2207], ["O", 0.3373, 0.4595, 0.4506], ["O", 0.8301, 0.2211, 0.3522], ["O", 0.4607, 0.0717, 0.9298], ["Sr", 0.9562, 0.0432, 0.1287], ["Sr", 0.0993, 0.3703, 0.2683], ["O", 0.2736, 0.2947, 0.2692], ["N", 0.8733, 0.9647, 0.3722], ["Sr", 0.1648, 0.504, 0.5062], ["N", 0.0696, 0.6269, 0.6292], ["Sr", 0.548, 0.6675, 0.9033], ["O", 0.4626, 0.2716, 0.5758], ["O", 0.6437, 0.5254, 0.8047], ["O", 0.6474, 0.8152, 0.0226], ["O", 0.0522, 0.5594, 0.347], ["O", 0.7385, 0.7151, 0.2801], ["Sr", 0.6407, 0.5555, 0.2881], ["Sr", 0.7468, 0.1472, 0.6385], ["Sr", 0.0001, 0.5424, 0.7803], ["Sr", 0.0812, 0.5197, 0.0507], ["O", 0.411, 0.5268, 0.9633], ["Al", 0.4077, 0.8074, 0.7095], ["N", 0.2977, 0.8723, 0.6345], ["Sr", 0.7069, 0.078, 0.3637], ["O", 0.8433, 0.912, 0.0235], ["O", 0.3744, 0.8889, 0.1345], ["Sr", 0.7683, 0.5198, 0.9965], ["Sr", 0.4548, 0.9333, 0.4974], ["Sr", 0.3383, 0.9323, 0.9438], ["O", 0.5737, 0.5372, 0.4726], ["Sr", 0.2976, 0.2698, 0.4606], ["N", 0.3804, 0.764, 0.8469], ["N", 0.7844, 0.7862, 0.8161]]}, "run_times": ["r²SCAN and HSE06 on the channel's crystal in our DFT code (8 atoms): 46 s on 16 vCPUs (Intel Xeon).", "melt, quench and vibrations of the glass with PET-MAD, 6 runs (108 atoms): 1,659 to 2,059 s each on 4 vCPUs (AMD EPYC).", "r²SCAN relaxation of the glass in our DFT code, 5 runs (108 atoms): 147 to 1,600 s each on 16 vCPUs (AMD EPYC, Intel Xeon).", "levels of the glass in our DFT code, once with HSE06 and twice with dielectric-dependent PBE0, 5 runs (108 atoms): 513 to 756 s each on 16 vCPUs (Intel Xeon).", "r²SCAN relaxation of the glass in our DFT code, with no result: 1,129 s on 16 vCPUs (Intel Xeon).", "melt and quench of the insulator on the channel with PET-MAD, 10 runs (235 atoms): 746 to 1,341 s each on 16 vCPUs (AMD EPYC, Intel Xeon).", "r²SCAN relaxation of the stack in our DFT code, 10 runs (235 atoms): 489 to 1,813 s each on 16 vCPUs (AMD EPYC, Intel Xeon)."]}